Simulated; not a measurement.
{"formula": "CeRh2P2", "space_group": "P4/nmm", "property": "electric field gradients and quadrupole couplings", "method": {"name": "r²SCAN", "program": "dft", "known_error": "In our tests on 74 crystals, none a known magnet or with a U, 83 quadrupole couplings lay typically 10% from the measured ones, but small ones can be far off, and in four salts with nearly degenerate d orbitals Fe's Mössbauer splittings were mostly 1.6 to 3 times too large."}, "notes": ["The gradients are for atoms at rest. Vzz is the tensor's principal value of largest size. A site's number counts its element's sites in the structure's order.", "Spin–orbit coupling is left out, which can move the gradients at and beside Ce. In our tests it moved some heavy elements' by next to nothing, and Bi's in Bi₂Se₃ by over half.", "The gradients are those of the magnetic state, whose order, uneven filling of the orbitals or slight distortion can give a site a gradient or an asymmetry that the structure's symmetry forbids. Where it makes a site's atoms differ, the largest is given.", "The remaining notes are on the crystal's structure and ground state.", "r²SCAN leaves the 4f electron of trivalent Ce at the Fermi level, which can make an insulator a metal. A partly filled 4f shell has several states in r²SCAN, and a calculation can end in one that is up to 0.1 eV per atom above the lowest.", "r²SCAN can give a metal moments that are too large, or that the real one lacks, and can choose the wrong order."], "caution": "Some of these results are doubtful; see the notes after them.", "structure": {"origin_choice": 2, "cell": {"a": 4.172, "c": 9.455}, "sites": [["Ce", "2c", 0.25, 0.25, 0.2578], ["Rh", "2a", 0.75, 0.25, 0], ["Rh", "2c", 0.25, 0.25, 0.611], ["P", "2b", 0.75, 0.25, 0.5], ["P", "2c", 0.25, 0.25, 0.8621]], "relaxed_in": "r²SCAN", "starting_structure": "a calculated one from the Materials Project"}, "values": {"sites": {"Ce": {"Vzz_1e21_V_per_m2": null}, "Rh1": {"Vzz_1e21_V_per_m2": -5.59, "asymmetry": 0.19}, "Rh2": {"Vzz_1e21_V_per_m2": -3.55, "asymmetry": 0.03}, "P1": {"Vzz_1e21_V_per_m2": -3.25, "asymmetry": 0.06, "Vzz_axis": "along c"}, "P2": {"Vzz_1e21_V_per_m2": -0.84, "asymmetry": 0.03, "Vzz_axis": "along c (towards a neighbouring Rh)"}}}, "ground_state": {"method": "r²SCAN", "program": "dft", "energy_above_hull_meV_per_atom": 0, "magnetic_order": "antiferromagnetic"}, "notes_on_the_results": {"notes": ["In 10²¹ V/m², Vzz comes out as −1.22 (asymmetry 0.78) at Ce. That isn't given as a value, since the f shell may be partly filled, and this calculation can't be relied on for which of its orbitals are filled.", "By Löwdin's projections, P1's p orbital along the axis of Vzz holds 1.27 electrons, and the two across it 1.13 each on average; P2's p orbital along the axis of Vzz holds 1.21 electrons, and the two across it 1.20 each on average. These counts move charge from anions to cations, so they compare only between sites with like neighbours, and to about 0.03 electron. In our tests an imbalance of under 0.2 electron followed the gradient poorly.", "At Rh1 and Rh2, a coarser mesh of k-points may change the gradient by up to a quarter, or by 0.04 × 10²¹ V/m² where it is small.", "The remaining notes are on the crystal's structure and ground state.", "Learned potentials relaxed some other structures of this formula and put them higher, and DFT didn't calculate them, so one may still be lower.", "In its magnetic order, a distortion strains the crystal by up to 0.3%, which is averaged out in the structure that is given."]}, "run_times": {"this_property": ["r²SCAN single point with electric field gradients, 2 runs (20 atoms, spin-polarised): 3.7 min (280 k-points) and 7.3 min (560 k-points) on 16 vCPUs (AMD EPYC).", "r²SCAN single point (20 atoms, 288 k-points, spin-polarised): 3.7 min on 16 vCPUs (AMD EPYC).", "Together these used 3.9 vCPU-hours."]}}